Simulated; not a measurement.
{"formula": "Co4Pt3", "space_group": "I4/mmm", "property": "magnetic moments under pressure", "method": {"name": "r²SCAN, from cells of slightly less and more volume with the shape and atoms relaxed, at 0 K", "program": "dft", "known_error": "In our tests of r²SCAN on three strongly magnetic metals, the net moment's fall with pressure was within 12% of the measured one in two of them, but three times too small in YFe₂, and in 29 crystals whose d ln m/d ln V was 1 or more, another meta-GGA found no magnetic order in half, and typically differed by a factor of two in the rest."}, "notes": ["The values leave out spin–orbit coupling.", "The remaining notes are on the crystal's structure and ground state.", "r²SCAN puts the magnetic metals Cr, Fe and Co too low in energy beside many of their compounds, so one that has been made can seem unstable, most of all where that element is among its competing phases.", "r²SCAN can give a metal moments that are too large, or that the real one lacks, and can choose the wrong order."], "structure": {"cell": {"a": 2.675, "c": 25.184}, "sites": [["Co", "4e", 0, 0, 0.1354], ["Co", "4e", 0, 0, 0.4263], ["Pt", "2a", 0, 0, 0], ["Pt", "4e", 0, 0, 0.2924]], "relaxed_in": "r²SCAN", "starting_structure": "a calculated one from the Alexandria database"}, "values": {"log_moment_slope_with_log_volume": 0.44, "hydrostatic_bulk_modulus_GPa": 226}, "ground_state": {"method": "r²SCAN", "program": "dft", "energy_above_hull_meV_per_atom": 71, "magnetic_order": "ferromagnetic"}, "notes_on_the_results": {"notes": ["With 2% less and more volume (steps of 0.02 in ln V), and the shape and atoms relaxed, in the same magnetic order, the pressure changes by +4.74 and −4.29 GPa, which is a bulk modulus of 226 GPa. Each 1% of volume changes a by 0.22% and c by 0.57%.", "The integral of the spin density's size, which is 1.42 μB per atom, changes by −0.96% when squeezed and by +0.80% when stretched, so d ln m/d ln V is 0.44. The net moment changes by −0.081 and +0.065 μB per formula unit."]}, "run_times": {"this_property": ["r²SCAN relaxation in a fixed cell, 7 runs (7 atoms, 968 k-points, spin-polarised): from 17 s (3 steps) to 30 s (4 steps) on 16 vCPUs (AMD EPYC), summing to 2.8 min."]}}